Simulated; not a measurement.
{"material": "amorphous SiO₂/largely crystalline HfO₂ with an oxide layer of 75% Li and 25% Ba", "family": "dipole layers between amorphous silica and largely crystalline hafnia", "design": {"dopant": "Li", "codopant": "Ba", "share": 25}, "added_cations_1e14_per_cm2": {"Ba": 1.81, "Li": 5.44}, "method": "Learned potentials made this structure. NEP89 quenched the two films, and PET-MAD relaxed them, and then, with every mass set to 25 u, melted the middle of the stack at 5000 K, held it at 3200 K for 4.5 ps, cooled it to 1400 K in 9 ps and then to 100 K, and relaxed it. r²SCAN at 500 eV (PAW, Γ point, dipole correction) then relaxed it for up to 12 steps, towards 0.12 eV/Å. Atoms tagged 0 stayed where the potentials put them, and those tagged 2 moved as one body. The undoped stacks' and crystalline oxides' values were calculated beforehand in the DFT code, with the same PAW files. A threshold shift is the vacuum step of a blank, which is the same stack with a layer of HfO₂, less this stack's.", "check_against_measurements": "This method missed its check: for six elements, differences between mean shifts were 0.32 V off, where 0.25 was allowed and predicting no change gives 0.44. That supports a large change's direction, and not its size. The other quantities are unchecked. No measured shift was compared for Ba. No measured shift was compared for Li.", "limits": "There is no silicon channel, gate metal or fixed charge, and the layer was put at the interface by hand. The potentials have no explicit long-range electrostatics. PET-MAD's energies favour large dipoles more than r²SCAN's do, so it probably exaggerates differences between layers. The slab's free faces can set its gap. The melt's height is fixed by an assumed volume for each oxide, which the added thickness mostly repeats.", "note": "This is one small glass. Its step scatters from glass to glass by 0.6 to 1.2 V, depending on the layer, so only the mean of many is a prediction. A state's shares are as the DFT code divides it among the atoms, and another division would give other shares.", "zero_of_the_shifts": "The blank only adds HfO₂ to HfO₂, which should shift nothing, yet its vacuum step lies 0.26 ± 0.05 V from that of the stack with no layer, for an unknown cause. So the zero of these shifts is unsure by about that much, and those from the blank were mostly more negative than the measured ones.", "threshold_shift_of_all_cells_V": {"mean": -1.077, "standard_error": 0.077, "cells": 126, "mean_from_the_stack_with_no_layer": -0.805}, "r2SCAN": {"vacuum_step_hafnia_less_silica_eV": -0.455, "slab_gap_eV": 4.299, "highest_filled_state_shares": {"O": 0.94, "Si": 0.0, "Hf": 0.04, "Li": 0.01, "Ba": 0.01}, "lowest_empty_state_shares": {"O": 0.63, "Si": 0.24, "Hf": 0.06, "Li": 0.06, "Ba": 0.01}, "threshold_shift_V": -0.716, "largest_force_left_eV_per_angstrom": 0.068, "dopants": {"Ba": {"effective_coordination_number": 5.69, "oxygen_bond_angstrom": 2.715, "share_of_its_oxygens_on_Si": 0.67, "share_of_its_oxygens_on_Hf": 0.67}, "Li": {"effective_coordination_number": 2.58, "oxygen_bond_angstrom": 1.917, "share_of_its_oxygens_on_Si": 0.67, "share_of_its_oxygens_on_Hf": 0.6}}, "Si_O_Si_bridges": 41, "oxygens_on_one_Si": 14, "O_O_bonds": 0}, "structure_from_the_learned_potentials": {"cell_angstrom": [10.5, 10.5, 28.0], "elements": "O O O O O Si Si O O O O O O O Si O O Si O O O Si Si Si Si O O Si O O O Si O Si O O O O O O O Si O O O Si O Si O O Si Si O O Si O Si O O Si Si O O O Si O Si O O Si O Si Hf Hf Hf Hf Hf O O O O Hf O O Hf O Hf Hf Hf O O O O Hf O Hf O O O O O O O O O O O O O O O Hf Hf O Hf O Hf O O O Hf O Hf O O O O Hf O Hf O Hf Hf Hf O O O O O O O O O Hf Li Ba Li O Li Li Li O Li O O Ba O", "tags": "1110111100111110000111101000101100000110110110000100000100101100011000012121212121222121221112221112222122112112122122121111221111112122122122111111111111111", "positions_angstrom": [[8.496, 4.374, 13.949], [2.558, 9.997, 10.603], [2.239, 4.404, 10.004], [6.349, 4.383, 5.773], [6.947, 9.153, 9.038], [4.639, 5.662, 12.962], [3.245, 3.593, 11.023], [5.174, 6.947, 12.061], [3.03, 7.819, 6.125], [0.044, 4.913, 8.503], [10.454, 0.491, 9.729], [7.065, 3.013, 12.279], [8.034, 0.476, 10.704], [7.448, 5.661, 11.811], [0.475, 7.486, 13.506], [4.617, 9.996, 6.294], [5.6, 1.878, 5.779], [1.66, 4.864, 8.56], [2.139, 3.711, 7.527], [4.166, 4.654, 11.779], [7.233, 8.413, 11.516], [9.417, 1.47, 10.509], [2.608, 9.863, 9.036], [7.954, 4.515, 6.037], [6.598, 6.912, 11.241], [3.749, 8.804, 8.474], [10.024, 2.492, 7.459], [2.183, 3.877, 5.906], [4.253, 2.554, 10.173], [4.959, 3.397, 7.852], [7.891, 9.649, 15.437], [7.228, 4.444, 12.944], [3.728, 3.622, 5.476], [8.817, 10.15, 6.173], [9.662, 0.844, 5.442], [1.021, 2.878, 5.311], [1.15, 9.013, 8.472], [7.978, 8.302, 17.869], [6.468, 6.712, 9.603], [2.187, 6.271, 7.964], [0.564, 3.65, 13.993], [9.021, 8.483, 15.36], [5.723, 0.973, 8.252], [9.323, 8.7, 10.02], [1.688, 8.269, 12.908], [6.803, 7.678, 8.324], [1.872, 5.429, 5.498], [10.202, 9.527, 8.956], [5.679, 7.827, 7.155], [0.903, 6.833, 15.028], [5.149, 3.364, 6.225], [10.038, 2.383, 5.831], [9.385, 9.998, 7.674], [8.171, 4.303, 7.652], [5.798, 0.552, 6.67], [3.111, 0.912, 8.42], [9.48, 3.697, 8.401], [8.848, 3.365, 5.291], [10.027, 1.962, 11.866], [4.233, 8.568, 6.96], [7.857, 9.362, 10.359], [8.984, 2.873, 9.719], [7.244, 10.468, 6.29], [8.555, 5.945, 5.52], [9.135, 7.288, 6.24], [2.933, 3.046, 14.904], [4.396, 1.948, 8.639], [8.223, 7.359, 7.599], [0.26, 7.228, 6.418], [1.817, 6.752, 6.453], [8.934, 8.699, 5.438], [1.851, 2.647, 13.765], [1.035, 1.312, 22.273], [7.837, 2.958, 17.23], [3.629, 3.063, 21.188], [9.985, 8.34, 18.502], [8.878, 6.562, 21.165], [9.252, 3.097, 18.968], [2.513, 4.811, 20.892], [9.011, 6.345, 18.975], [7.758, 4.813, 20.88], [4.886, 5.061, 18.55], [5.0, 3.067, 22.661], [7.442, 10.057, 22.698], [6.294, 1.311, 22.284], [6.946, 2.474, 15.601], [3.63, 6.564, 21.185], [2.625, 2.972, 17.074], [8.876, 10.062, 21.164], [2.187, 3.06, 22.709], [3.839, 4.779, 16.857], [1.397, 1.117, 13.728], [9.807, 8.611, 13.93], [6.295, 4.812, 22.281], [10.244, 3.062, 22.64], [1.039, 4.81, 22.275], [9.151, 4.698, 16.821], [2.382, 2.84, 12.156], [4.105, 1.601, 16.791], [5.04, 1.319, 20.703], [5.04, 8.313, 20.701], [7.443, 6.562, 22.696], [2.185, 6.563, 22.702], [3.648, 9.976, 19.102], [7.759, 8.312, 20.877], [10.287, 1.316, 20.683], [9.16, 1.351, 16.952], [1.252, 3.221, 18.686], [10.287, 8.316, 20.685], [5.878, 4.961, 13.746], [5.827, 9.885, 17.764], [6.296, 8.31, 22.28], [10.087, 5.165, 14.913], [7.443, 3.064, 22.698], [1.039, 8.313, 22.272], [3.596, 6.559, 19.152], [3.628, 10.066, 21.184], [4.999, 10.066, 22.656], [10.119, 8.855, 16.512], [2.184, 10.063, 22.705], [0.05, 1.379, 18.476], [0.959, 6.858, 18.452], [7.695, 10.29, 17.4], [9.081, 10.237, 19.018], [10.246, 6.564, 22.639], [4.999, 6.564, 22.661], [3.983, 3.084, 18.932], [2.589, 8.265, 18.576], [3.032, 7.844, 16.683], [2.684, 6.099, 15.824], [6.738, 4.486, 17.966], [0.073, 4.83, 18.454], [8.876, 3.063, 21.165], [4.908, 1.031, 18.49], [2.511, 1.315, 20.89], [10.287, 4.811, 20.687], [1.348, 1.43, 16.961], [2.514, 8.316, 20.892], [5.037, 4.817, 20.702], [1.075, 9.631, 18.537], [10.243, 10.068, 22.638], [7.758, 1.312, 20.886], [5.824, 6.754, 17.863], [7.673, 6.326, 17.406], [1.451, 0.685, 11.796], [1.913, 9.956, 15.438], [5.82, 8.349, 18.856], [3.536, 6.083, 14.036], [2.89, 8.562, 11.671], [10.137, 3.929, 12.304], [6.597, 2.381, 10.707], [10.28, 6.122, 13.003], [5.069, 2.591, 15.376], [1.209, 4.754, 16.53], [6.839, 1.589, 18.294], [8.651, 1.402, 13.982], [8.535, 6.914, 15.568]]}, "structure_after_r2SCAN": {"cell_angstrom": [10.5, 10.5, 28.0], "elements": "O O O O O Si Si O O O O O O O Si O O Si O O O Si Si Si Si O O Si O O O Si O Si O O O O O O O Si O O O Si O Si O O Si Si O O Si O Si O O Si Si O O O Si O Si O O Si O Si Hf Hf Hf Hf Hf O O O O Hf O O Hf O Hf Hf Hf O O O O Hf O Hf O O O O O O O O O O O O O O O Hf Hf O Hf O Hf O O O Hf O Hf O O O O Hf O Hf O Hf Hf Hf O O O O O O O O O Hf Li Ba Li O Li Li Li O Li O O Ba O", "tags": "1110111100111110000111101000101100000110110110000100000100101100011000012121212121222121221112221112222122112112122122121111221111112122122122111111111111111", "positions_angstrom": [[8.666, 4.196, 13.771], [2.589, 9.996, 10.57], [2.274, 4.388, 9.983], [6.349, 4.383, 5.773], [6.95, 9.145, 9.048], [4.777, 5.52, 12.928], [3.272, 3.55, 10.987], [5.28, 6.835, 12.061], [3.03, 7.819, 6.125], [0.044, 4.913, 8.503], [10.452, 0.484, 9.708], [7.15, 2.884, 12.13], [8.056, 0.428, 10.71], [7.566, 5.571, 11.718], [0.738, 7.14, 13.324], [4.617, 9.996, 6.294], [5.6, 1.878, 5.779], [1.66, 4.864, 8.56], [2.139, 3.711, 7.527], [4.243, 4.562, 11.731], [7.287, 8.34, 11.507], [9.41, 1.466, 10.487], [2.603, 9.868, 9.006], [7.954, 4.515, 6.037], [6.682, 6.825, 11.219], [3.749, 8.804, 8.474], [10.024, 2.492, 7.459], [2.183, 3.877, 5.906], [4.267, 2.496, 10.146], [4.959, 3.397, 7.852], [8.129, 9.336, 15.219], [7.374, 4.298, 12.807], [3.728, 3.622, 5.476], [8.817, 10.15, 6.173], [9.662, 0.844, 5.442], [1.021, 2.878, 5.311], [1.15, 9.013, 8.472], [8.202, 7.97, 17.681], [6.484, 6.689, 9.581], [2.187, 6.271, 7.964], [0.643, 3.297, 13.986], [9.265, 8.178, 15.146], [5.723, 0.973, 8.252], [9.343, 8.664, 9.998], [1.958, 7.923, 12.742], [6.803, 7.678, 8.324], [1.872, 5.429, 5.498], [10.202, 9.527, 8.956], [5.679, 7.827, 7.155], [1.111, 6.526, 14.876], [5.149, 3.364, 6.225], [10.038, 2.383, 5.831], [9.385, 9.998, 7.674], [8.171, 4.303, 7.652], [5.798, 0.552, 6.67], [3.102, 0.911, 8.365], [9.48, 3.697, 8.401], [8.848, 3.365, 5.291], [10.111, 1.931, 11.804], [4.233, 8.568, 6.96], [7.882, 9.314, 10.363], [8.99, 2.854, 9.695], [7.244, 10.468, 6.29], [8.555, 5.945, 5.52], [9.135, 7.288, 6.24], [3.092, 2.729, 14.743], [4.39, 1.94, 8.611], [8.223, 7.359, 7.599], [0.26, 7.228, 6.418], [1.817, 6.752, 6.453], [8.934, 8.699, 5.438], [1.955, 2.374, 13.656], [1.31, 0.982, 22.078], [8.046, 2.644, 17.107], [3.904, 2.732, 20.993], [10.22, 8.013, 18.299], [9.152, 6.232, 20.97], [9.496, 2.765, 18.786], [2.788, 4.481, 20.698], [9.265, 6.028, 18.78], [8.033, 4.483, 20.685], [5.118, 4.728, 18.357], [5.275, 2.736, 22.467], [7.717, 9.726, 22.503], [6.569, 0.98, 22.089], [7.128, 2.236, 15.469], [3.905, 6.234, 20.99], [2.844, 2.64, 16.906], [9.15, 9.732, 20.969], [2.461, 2.73, 22.514], [4.037, 4.45, 16.688], [1.537, 0.841, 13.528], [10.046, 8.253, 13.714], [6.569, 4.482, 22.087], [10.519, 2.732, 22.445], [1.314, 4.479, 22.08], [9.338, 4.374, 16.655], [2.401, 2.749, 12.065], [4.332, 1.284, 16.589], [5.314, 0.988, 20.508], [5.315, 7.982, 20.506], [7.718, 6.232, 22.501], [2.46, 6.232, 22.507], [3.906, 9.656, 18.904], [8.034, 7.981, 20.682], [10.561, 0.985, 20.488], [9.374, 1.041, 16.754], [1.488, 2.864, 18.513], [10.562, 7.986, 20.49], [6.042, 4.802, 13.646], [6.048, 9.567, 17.498], [6.571, 7.979, 22.085], [10.261, 4.893, 14.808], [7.717, 2.733, 22.503], [1.313, 7.983, 22.078], [3.851, 6.248, 18.951], [3.902, 9.735, 20.99], [5.273, 9.735, 22.462], [10.344, 8.569, 16.314], [2.459, 9.732, 22.511], [0.288, 1.018, 18.272], [1.212, 6.548, 18.223], [7.927, 9.956, 17.194], [9.314, 9.905, 18.818], [10.52, 6.233, 22.444], [5.274, 6.234, 22.466], [4.227, 2.748, 18.741], [2.817, 7.976, 18.426], [3.27, 7.613, 16.54], [2.85, 5.843, 15.798], [6.996, 4.172, 17.895], [0.298, 4.476, 18.285], [9.151, 2.733, 20.97], [5.15, 0.708, 18.283], [2.786, 0.984, 20.695], [10.562, 4.48, 20.492], [1.574, 1.087, 16.754], [2.789, 7.986, 20.697], [5.312, 4.487, 20.507], [1.295, 9.333, 18.368], [10.518, 9.738, 22.444], [8.033, 0.981, 20.692], [6.032, 6.41, 17.588], [7.892, 6.006, 17.219], [1.439, 0.638, 11.632], [2.208, 9.651, 15.203], [6.022, 8.013, 18.581], [3.7, 5.873, 14.036], [3.055, 8.484, 11.507], [10.326, 3.851, 12.237], [6.441, 2.082, 10.753], [10.585, 5.76, 12.812], [5.255, 2.343, 15.182], [1.392, 4.449, 16.414], [7.078, 1.237, 18.137], [8.866, 1.224, 13.91], [8.782, 6.611, 15.389]]}, "run_times": ["melt and quench of 2 cells with the learned potential PET-MAD, 64 runs (157 atoms): 1,957 to 4,808 s each on 4 vCPUs (AMD EPYC, Intel Xeon).", "r²SCAN relaxation, 126 runs (157 atoms): 85 to 944 s each on 16 vCPUs (AMD EPYC, Intel Xeon).", "HSE06 single point, 4 runs (157 atoms): 383 to 562 s each on 16 vCPUs (AMD EPYC)."]}